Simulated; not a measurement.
{"formula": "Sn3Te2Cl2", "space_group": "C2/m", "property": "relaxed structure and formation energy", "method": {"name": "r²SCAN+rVV10", "program": "our DFT code", "known_error": "On layered crystals in our tests, it missed measured formation enthalpies by 0.08 eV per atom and volumes by 1.9% on average. Its competing phases and elements may have used any of our builds. Put on one zero, their energies agreed within 0.13 meV per atom in nine of ten, but about one magnetic run in fifty ended in another state."}, "notes": ["The values with spin–orbit coupling rest on a further run, with no atom moved. All the others leave it out. In our tests on six compounds, our DFT code and VASP differed by 0.01 eV per atom on average in the coupling's effect on the formation energy.", "The hull is built from a list of measured and predicted phases of these elements, in the same method. Most of those were relaxed by a learned potential and then loosely by DFT, which in a few left the potential's cell as it was.", "A label such as Sn1 counts that element's sites, in the structure's order.", "Our list of phases has no other structure of this formula, so none was compared."], "caution": "Some of these results are doubtful; see the notes after them.", "structure": {"cell": {"a": 15.903, "b": 4.246, "c": 6.508, "beta": 96.83}, "sites": [["Sn", "2a", 0, 0, 0], ["Sn", "4i", 0.2624, 0, 0.7892], ["Te", "4i", 0.1394, 0, 0.3862], ["Cl", "4i", 0.4106, 0, 0.1609]], "relaxed_in": "r²SCAN+rVV10", "before_relaxation": {"source": "a guess, made by putting other elements into a known structure and scaling its cell", "space_group": "C2/m", "cell": {"a": 16.555, "b": 4.222, "c": 6.598, "beta": 104.98}, "sites": [["Sn", "2a", 0, 0, 0], ["Sn", "4i", 0.2464, 0, 0.7636], ["Te", "4i", 0.1625, 0, 0.3406], ["Cl", "4i", 0.4199, 0, 0.1939]]}}, "values": {"formation_energy_eV_per_atom": -0.629, "energy_above_hull_meV_per_atom": 56, "cohesive_energy_eV_per_atom": 3.2, "band_gap_eV": 0.17, "gap_is_direct": false, "least_direct_gap_eV": 0.84, "density_g_per_cm3": 5.19, "volume_Å3_per_atom": 31.16, "magnetic_order": "none", "formation_energy_with_spin_orbit_eV_per_atom": -0.618, "band_gap_with_spin_orbit_eV": 0.09, "least_direct_gap_with_spin_orbit_eV": 0.74, "dimensions_of_bonding": 2, "is_polar": false, "nearest_neighbours_Å": {"Sn–Cl": 2.82, "Sn–Te": 2.94}, "neighbours": {"Sn1": "4 Cl at 2.82 Å and 2 Te at 3.15 Å [SnCl₄Te₂ octahedron, angles 83 to 97°]", "Sn2": "3 Te (2 at 2.94 and 1 at 3.08 Å), 3 Cl (1 at 3.17 and 2 at 3.52 Å) and 2 Sn at 3.53 Å", "Te": "4 Sn (2 at 2.94, 1 at 3.08 and 1 at 3.15 Å)", "Cl": "3 Sn (2 at 2.82 and 1 at 3.17 Å, the nearest two 97° apart)"}, "lowest_mixture_of_other_formulas": [{"formula": "SnTe", "space_group": "Fm-3m", "share_of_atoms": 0.571, "formation_energy_eV_per_atom": -0.283, "structure_is_from": "the Materials Project"}, {"formula": "SnCl2", "space_group": "Pnma", "share_of_atoms": 0.429, "formation_energy_eV_per_atom": -1.218, "structure_is_from": "the Materials Project"}], "energy_above_that_mixture_meV_per_atom": 56}, "notes_on_the_results": {"notes": ["DFT reaches this structure both by itself and after a learned potential has taken the relaxation's first steps. No distortion of lower symmetry was looked for, except any that an order of spins or orbitals brings, so the crystal may be unstable against one.", "With a gap as narrow as this crystal's, r²SCAN+rVV10 can put the wrong valley lowest, as it does in Ge.", "The crystal's relaxation moved far from the starting structure.", "Through its 2 Te and 4 Cl, Sn1 shares edges with 8 Sn, and corners with 6 Sn (Sn–Cl/Te–Sn 157 to 175°). Through its 3 Te and 3 Cl, Sn2 shares edges with 9 Sn, and corners with 3 Sn (Sn–Cl/Te–Sn 157 to 175°).", "The strongest bonds, judged by their lengths, form layers, and the shortest contact between those is Sn–Cl at 3.52 Å.", "The formation energy is relative to grey Sn, trigonal Te and Cl₂ molecules.", "No moments survive from a start with parallel spins.", "The band gap is indirect, from a point near k = (0.55, 0.01, 0.17) to the zone-boundary point k = (1, 0, −0.5). The least direct gap lies at a point near k = (0.5, 0, 0.19). Here k is in the reciprocal axes of the conventional cell.", "In r²SCAN+rVV10, a gap as narrow as this crystal's is often half the real one, or less."]}, "run_times": {"relaxation_and_ground_state": ["The learned potential PET-MAD, first guess at the structure, which DFT may not use (7 atoms): 17 s on 4 vCPUs (AMD EPYC).", "Our DFT code, r²SCAN+rVV10 single point, 3 runs (7 atoms): from 9 s (72 k-points) to 11 s (48 k-points, spin-polarised) on 4 vCPUs (Intel Xeon), summing to 31 s.", "Our DFT code, r²SCAN+rVV10 relaxation, 2 runs (7 atoms): 13 s (100 k-points, 9 steps) and 17 s (200 k-points, 7 steps) on 16 vCPUs (Intel Xeon).", "Our DFT code, r²SCAN+rVV10 relaxation, 2 runs (7 atoms, 48 k-points): 15 s (5 steps) and 19 s (8 steps) on 4 vCPUs (Intel Xeon).", "Our DFT code, r²SCAN+rVV10 single point with band energies (7 atoms, 135 k-points, bands at 174 k-points): 9 s on 16 vCPUs (Intel Xeon).", "Our DFT code, r²SCAN+rVV10 single point with band energies, 3 runs (7 atoms, 135 k-points): from 12 s (bands at 49 k-points) to 15 s (bands at 25 k-points) on 4 vCPUs (Intel Xeon), summing to 41 s.", "Our DFT code, r²SCAN+rVV10+SOC single point with band energies (7 atoms, 72 k-points, bands at 13 k-points): 16 s on 16 vCPUs (Intel Xeon).", "Together these used 23 vCPU-minutes."]}}